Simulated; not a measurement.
{"formula": "Cs2Pb(NO3)2Cl2", "space_group": "I4_1/amd", "property": "electric field gradients and quadrupole couplings", "method": {"name": "r²SCAN", "program": "dft", "known_error": "In our tests on 74 crystals, 83 quadrupole couplings of various elements lay typically 10% from the measured ones, and within 25% four times in five, though small ones can be far off."}, "notes": ["The gradients are for atoms at rest. Vzz is the tensor's principal value of largest size. A coupling is the size of eQVzz/h, for the isotope's tabulated quadrupole moment Q (Stone, IAEA, INDC(NDS)-0833, 2021). A site's number counts its element's sites in the structure's order.", "Spin–orbit coupling is left out, which can move the gradients at and beside Pb. In our tests it moved some heavy elements' by next to nothing, and Bi's in Bi₂Se₃ by over half.", "We haven't compared a gradient at Pb with measurement, so the known error doesn't cover it.", "The remaining notes are on the crystal's structure and ground state.", "The gap in r²SCAN is typically 20 to 30% too narrow, by our tests.", "With spin–orbit coupling a gap in r²SCAN is usually too narrow, so it needn't be nearer the real one than the gap without."], "caution": "Some of these results are doubtful; see the notes after them.", "structure": {"origin_choice": 2, "cell": {"a": 5.714, "c": 32.814}, "sites": [["Cs", "8e", 0, 0.25, 0.3019], ["Pb", "4a", 0, 0.75, 0.125], ["N", "8e", 0, 0.25, 0.7778], ["Cl", "8e", 0, 0.25, 0.1153], ["O", "8e", 0, 0.25, 0.0099], ["O", "16h", 0, 0.0598, 0.7974]], "relaxed_in": "r²SCAN", "starting_structure": "a measured one from the Crystallography Open Database"}, "values": {"sites": {"Cs": {"Vzz_1e21_V_per_m2": -9.09, "asymmetry": 0.32, "isotope": "133Cs", "quadrupole_coupling_size_MHz": 0.754, "highest_NQR_line_MHz": 0.16}, "Pb": {"Vzz_1e21_V_per_m2": 13.1, "asymmetry": 0.0}, "N": {"Vzz_1e21_V_per_m2": 0.26, "asymmetry": 0.03, "isotope": "14N", "quadrupole_coupling_size_MHz": 0.131, "highest_NQR_line_MHz": 0.099}, "Cl": {"Vzz_1e21_V_per_m2": 8.26, "asymmetry": 0.32, "Vzz_axis": "at right angles to c (towards a neighbouring Pb)", "isotope": "35Cl", "quadrupole_coupling_size_MHz": 16.3, "highest_NQR_line_MHz": 8.29}, "O1": {"Vzz_1e21_V_per_m2": 20.9, "asymmetry": 0.94, "isotope": "17O", "quadrupole_coupling_size_MHz": 12.9, "highest_NQR_line_MHz": 3.46}, "O2": {"Vzz_1e21_V_per_m2": 21.5, "asymmetry": 0.71, "isotope": "17O", "quadrupole_coupling_size_MHz": 13.3, "highest_NQR_line_MHz": 3.69}}}, "ground_state": {"method": "r²SCAN", "program": "dft", "energy_above_hull_meV_per_atom": 0, "magnetic_order": "none"}, "notes_on_the_results": {"notes": ["By Löwdin's projections, Cl's p orbital along the axis of Vzz holds 1.72 electrons, and the two across it 1.88 each on average. These counts move charge from anions to cations, so they compare only between sites with like neighbours, and to about 0.03 electron. In our tests an imbalance of under 0.2 electron followed the gradient poorly.", "Where the asymmetry is near 1, Vzz's sign and axis say little."]}, "run_times": {"this_property": ["r²SCAN single point with electric field gradients (26 atoms, 100 k-points): 12 s on 16 vCPUs (AMD EPYC).", "r²SCAN single point (26 atoms, 100 k-points): 16 s on 16 vCPUs (AMD EPYC).", "Together these used 7.5 vCPU-minutes."]}}